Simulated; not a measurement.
{"formula": "La3CoWO6S3", "space_group": "P6_3/m", "property": "point defect", "of": {"defect": "Nb on W's site"}, "method": {"name": "r²SCAN supercell at one k-point, searched from several starting structures in PBEsol, relaxed in VASP, given its energies by single points in our DFT code, corrected for its size, and set against HSE06's band edges", "program": "VASP 6.6.1 for the supercells' structures, with our DFT code for their energies, our DFT code for the band edges and the permittivity, and pydefect 0.10.1 for the correction", "known_error": "Twenty-four acceptors' levels were 0.26 eV from measured ones on average, and mostly too deep; formation energies were 0.5 eV off for Schottky and Frenkel pairs, nearly all in halides, and a like calculation of neutral oxygen vacancies was 0.8 eV off. All those tests but the oxygen vacancies' had VASP's energies for the supercells, and not our DFT code's. The cells weren't relaxed again in our DFT code, which would usually change the energies only slightly."}, "notes": ["Charges from +1 to −1 were calculated, in a supercell of 84 atoms whose images lie 10.9 Å apart. There, at one mean-value k-point, away from Γ, VASP relaxed nine defect structures with PBEsol, and then, with r²SCAN, the best at each charge that the defect held. A relaxation stops, often at its first step in the second functional, once it is predicted to gain under 4 meV more in the first or 8 meV in the second, and that gain is counted. One that runs out of steps may have up to 50 meV left. The size correction (after Kumagai and Oba) uses a static permittivity of 22 to 25 by axis.", "Where Nb has a partly filled d or f shell, its levels are less sure, since r²SCAN misplaces such a shell.", "Only the nearest neighbours are listed, so longer bonds may be left out. The host's Co may turn high-spin beside a defect, which wasn't sought, so lower states may have been missed. HSE06 may make the gap of a non-magnetic compound of Co far too wide, as it does pyrite's by over 1 eV, so levels may lie nearer one edge or both than is given. The edges' error also passes into the formation energies of charged states, and of those with a shallow or localised carrier.", "The remaining notes are on the crystal's structure and ground state.", "The gap in r²SCAN is typically 20 to 30% too narrow, by our tests."], "caution": "Some of these results are doubtful; see the notes after them.", "structure": {"cell": {"a": 9.385, "c": 5.539}, "sites": [["La", "6h", 0.4055, 0.09, 0.25], ["Co", "2b", 0, 0, 0], ["W", "2c", "1/3", "2/3", 0.25], ["O", "12i", 0.1626, 0.5265, 0.0259], ["S", "6h", 0.0441, 0.8318, 0.25]], "relaxed_in": "r²SCAN", "starting_structure": "a calculated one from the Alexandria database"}, "values": {"host_band_gap_eV": 1.98, "stable_charges": [-1], "further_charges_may_be_stable": true, "transition_levels": [], "formation_energy_with_fermi_level_at_valence_band_top_eV": {"-1": 0.82}, "formation_energy_with_fermi_level_in_mid_gap_eV": -0.17, "growth_for_these_energies": {"favours_the_defect": "most", "chemical_potentials_from_elements_at_0_K_eV": {"Nb": -4.58, "W": -2.97}, "in_equilibrium_with": ["solid La₂O₂S from the Materials Project", "solid CoS₂ from the Materials Project", "solid LaNbO₄ from the Materials Project"]}}, "ground_state": {"method": "r²SCAN", "program": "our DFT code", "energy_above_hull_meV_per_atom": 0, "magnetic_order": "none"}, "notes_on_the_results": {"notes": ["Aligned by the mean electrostatic potential, HSE06's valence-band top lies 0.27 eV below r²SCAN's, and its conduction-band bottom 0.44 eV above r²SCAN's, whose gap is 1.26 eV with the supercell's settings. These values leave out spin–orbit coupling, which hardly changes the ground state's gap. Unless it is said below, a deep level stays put while those edges move, so its depth changes by that edge's shift.", "The formation energies and levels are from single points in our DFT code with r²SCAN, at the same k-point, on the structures that VASP relaxed: the perfect cell's and the defect's at charges of +1 and −1, and also as the trapped hole distorts it. The elements' energies are our DFT code's too, as the chemical potentials are. The structures, the spins, the orbitals that decide which states count and the relaxation that follows a capture are VASP's. So are r²SCAN's own gap and band edges above, and the energy by which the perfect crystal traps a carrier, which therefore compares only roughly with the energies here.", "It isn't known whether the defect can turn positive.", "At a charge of −1, it has 6 O at 2.01 Å, where W had 6 O at 1.93 Å. At a charge of 0 the defect has the localised hole. It is shared by two Co, which close from 2.77 to 2.57 Å and hold 35% of its orbital each.", "The following capture's numbers are only for information, and aren't settled, since the energy of one of its two charges isn't. At a charge of 0 the defect can capture an electron from the conduction-band bottom, which frees 1.54 eV. The atoms then move, by 2.0 amu^½ Å in mass-weighted distance, and give 0.41 eV to phonons, so the emission peaks at 1.13 eV. Of that relaxation, 0.15 eV is the correction for the cell's size, mostly for the ions' polarisation beyond it. The motion and its forces are only those within the cell. By the forces that set off that motion, the phonons' mean energy is 35 meV, and so the Huang–Rhys factor is 12. That makes the band 0.28 eV wide at half its height in the cold, and 0.37 eV at 300 K. The two states' parabolas cross 0.78 eV up, which is the classical barrier to capture without light. Any error in HSE06's gap passes into these energies.", "A hole traps itself beside it by 0.46 eV, and in the perfect crystal by 0.32 eV, both by VASP, so the defect hardly binds it, and the energy and levels at a charge of 0 aren't counted.", "These numbers aren't settled, and are only for information. With the Fermi level at the valence-band top, the formation energy came out at 3.16 eV at a charge of +1 and 0.38 eV at 0. A localised carrier's energy is from an orbital of the distorted cell without it, and moves with its band edge from r²SCAN to HSE06. Counted from the valence-band top, the runs put the level (0/−1) at 0.44 eV.", "O₂ is taken as no richer than at 1000 K and 1 bar, and all else is at 0 K. With the Fermi level less than 1.15 eV below the conduction-band bottom its energy is below zero, so it would form until it had pushed the Fermi level back."]}, "run_times": {"this_property": ["Our DFT code, HSE06 single point with band energies (28 atoms, 45 k-points, bands at 3 k-points): 6.4 min on 16 vCPUs (AMD EPYC).", "Our DFT code, r²SCAN single point with band energies (28 atoms, 54 k-points, bands at 4 k-points): 25 s on 4 vCPUs (AMD EPYC).", "Our DFT code, r²SCAN DFPT Γ-point phonons, permittivity and Born charges with their ground state (28 atoms, 96 k-points, further k-points of its own for the field's response): 2.5 min on 16 vCPUs (AMD EPYC).", "pydefect, finite-size charge corrections, 12 runs: 2 to 5 s each on 4 vCPUs, summing to 32 s.", "Our DFT code, r²SCAN single point, 4 runs (84 atoms, 1 k-point): from 32 s to 98 s (both of those: charged cell) on 4 vCPUs (Intel Xeon), summing to 4.3 min.", "Our DFT code, r²SCAN single point with band energies (28 atoms, 54 k-points, bands at 13 k-points): 1.8 min on 4 vCPUs (Intel Xeon).", "Its runs, timed or not, include those on the perfect crystal, and any on an element, but not those behind its hull of competing phases."]}}